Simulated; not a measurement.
{"formula": "AgTaO3", "space_group": "P4/mbm", "property": "elastic stiffness", "method": {"name": "r²SCAN, from the stresses under strains of about 1% with the atoms relaxed, at 0 K", "program": "dft", "known_error": "In our tests of r²SCAN on semiconductors and insulators without moments, the bulk modulus was typically 6% from the measured one (167 crystals), and the shear modulus 4%, mostly too high (57)."}, "notes": ["The constants are the independent ones, in Voigt's notation, with x along a and y in the plane of a and b.", "The first three moduli are a polycrystal's, as Hill's means of Reuss's and Voigt's bounds, and they give the sound speeds and the Debye temperature. The hydrostatic bulk modulus is a single crystal's, in the limit of zero pressure. The minimum conductivity is Cahill's estimate of what vibrations alone would carry in the same solid fully disordered, at high temperature, and isn't the crystal's.", "An elastically stable crystal can still have unstable vibrations.", "The values leave out spin–orbit coupling.", "The remaining notes are on the crystal's structure and ground state.", "r²SCAN puts Cu's and Ag's filled d levels too high, so such a compound's gap is typically 0.8 to 1.5 eV too narrow, and can close."], "structure": {"cell": {"a": 5.537, "c": 3.964}, "sites": [["Ag", "2c", 0, 0.5, 0.5], ["Ta", "2a", 0, 0, 0], ["O", "2b", 0, 0, 0.5], ["O", "4g", 0.2044, 0.7044, 0]], "relaxed_in": "r²SCAN", "starting_structure": "a calculated one from the Open Quantum Materials Database"}, "values": {"bulk_modulus_GPa": 191, "shear_modulus_GPa": 99.6, "young_modulus_GPa": 255, "poisson_ratio": 0.28, "elastically_stable": true, "elastic_constants_GPa": {"C11": 283, "C12": 142, "C13": 103, "C33": 483, "C44": 68.6, "C66": 174}, "density_g_per_cm3": 9.21, "hydrostatic_bulk_modulus_GPa": 188, "bulk_modulus_bounds_GPa": [188, 194], "shear_modulus_bounds_GPa": [90.2, 109], "universal_anisotropy_index": 1.1, "bulk_over_shear_modulus": 1.92, "young_moduli_along_x_y_z_GPa": [206, 206, 433], "linear_compressibilities_along_x_y_z_per_TPa": [2.06, 2.06, 1.19], "longitudinal_sound_speed_km_per_s": 5.93, "transverse_sound_speed_km_per_s": 3.29, "mean_sound_speed_km_per_s": 3.66, "debye_temperature_K": 474, "minimum_lattice_thermal_conductivity_W_per_m_K": 1.3}, "measured": ["Measured on AgTaO3 (perovskite type): density 9.244 g/cm³ (X-ray cell volume)."], "ground_state": {"method": "r²SCAN", "program": "dft", "energy_above_hull_meV_per_atom": 2, "magnetic_order": "none"}, "run_times": {"this_property": ["r²SCAN relaxation in a fixed cell for the elastic constants, 2 runs (10 atoms, 144 k-points, 3 steps): 8 s each on 16 vCPUs (AMD EPYC).", "r²SCAN relaxation in a fixed cell for the elastic constants, 3 runs (10 atoms, 144 k-points): from 8 s (1 step) to 13 s (3 steps) on 4 vCPUs (AMD EPYC), summing to 30 s.", "Together these used 6.3 vCPU-minutes."]}}